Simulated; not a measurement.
{"formula": "La2YScS6", "space_group": "P2_1/c", "property": "spin–orbit splittings at the band edges", "method": {"name": "r²SCAN with spin–orbit coupling", "program": "dft", "known_error": "In our tests on 11 semiconductors with no atom heavier than tellurium, r²SCAN's split-off energies were typically 5% under the measured ones (in Carrier and Wei, arXiv:cond-mat/0403409), while its gaps are usually too narrow, and its spin splittings have had only one test against measurement (Sakano et al., arXiv:1205.3005)."}, "notes": ["The bands, and so the gap, were made self-consistent with spin–orbit coupling, with no atom moved.", "The crystal has an inversion, which with time reversal keeps every level twofold, so no band's spins are split.", "The remaining notes are on the crystal's structure and ground state.", "The gap in r²SCAN is typically 20 to 30% too narrow, by our tests."], "caution": "Some of these results are doubtful; see the notes after them.", "values": {"r²SCAN_gap_without_the_coupling_eV": 2.34, "r²SCAN_gap_with_the_coupling_eV": 2.33, "valence_top_at": "Γ", "conduction_bottom_at": "Γ", "valence_spin_splitting_meV": 0, "valence_spin_splitting_coefficient_α_eV_Å": 0, "conduction_spin_splitting_meV": 0, "conduction_spin_splitting_coefficient_α_eV_Å": 0}, "structure": {"cell": {"a": 6.696, "b": 7.32, "c": 11.844, "beta": 123.84}, "sites": [["La", "4e", 0.2849, 0.0918, 0.7512], ["Y", "2a", 0, 0, 0], ["Sc", "2d", 0.5, 0, 0.5], ["S", "4e", 0.1272, 0.0435, 0.2576], ["S", "4e", 0.2519, 0.6831, 0.0639], ["S", "4e", 0.3914, 0.1943, 0.0655]], "relaxed_in": "r²SCAN", "starting_structure": "a calculated one from the Alexandria database"}, "ground_state": {"method": "r²SCAN", "program": "dft", "energy_above_hull_meV_per_atom": 12, "magnetic_order": "none"}, "notes_on_the_results": {"notes": ["Without the coupling, the valence edge at Γ has three levels within 208 meV. With it, the second pair of levels there lies 172 meV lower than the first, and the third 268 meV lower. The closest fit to one threefold level has a split-off energy of 123 meV. That doesn't count as a value, since without the coupling another level lies only 201 meV beyond them, and may be among those pairs.", "Without the coupling, the conduction edge isn't a threefold level that lies clear of the other bands, so it gets no split-off energy."]}, "run_times": {"this_property": ["r²SCAN+SOC single point with band energies (20 atoms, 24 k-points, with a search for the band edges over many further k-points): 32 s on 16 vCPUs (AMD EPYC)."]}}